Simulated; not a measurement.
{"formula": "Zr2TiBi", "space_group": "P4/mmm", "property": "optical response and colour of a metal", "method": {"name": "r²SCAN", "program": "dft", "known_error": "In our tests on 21 metals, its reflectance near 633 nm missed the measured one by 4 percentage points in the median, but by 19 to 28 in copper, TiN and AuAl₂, and in an earlier test by 38 in VN."}, "notes": ["The spectrum is that of independent particles, without local fields or spin–orbit coupling. The free electrons' damping isn't calculated, but taken as 0.1 eV. The transitions between bands are smeared by 0.1 eV, and their lifetimes, which would smooth peaks and dips, are left out.", "A reflectance is a flat surface's at normal incidence, and the colour is that of its mirror reflection in daylight. They and ε are means over polarisations. The film is free-standing and has that mean ε, and the sunlight is AM1.5G. The sphere is far smaller than the wavelength, and a value for a range is a mean over photon energy.", "These are the figures of the magnetic order that is given, and can change much with that order. The plasma energy and colour can be far off if the moments are false.", "The lowest plasmon is taken as the first energy at which ε₁ rises through zero with an ε₂ under 2, or under 5 if that zero is sharp. The strongest peak of energy loss can lie far higher. Over 8 eV ε₁ often grazes zero, so the plasmon can be many eV wide, and another zero could have counted. Its energy hasn't been tested against measurement.", "The remaining notes are on the crystal's structure and ground state.", "r²SCAN can give a metal moments that are too large, or that the real one lacks, and can choose the wrong order."], "structure": {"cell": {"a": 3.764, "c": 6.287}, "sites": [["Zr", "2g", 0, 0, 0.247], ["Ti", "1c", 0.5, 0.5, 0], ["Bi", "1d", 0.5, 0.5, 0.5]], "relaxed_in": "r²SCAN", "starting_structure": "a calculated one from the Alexandria database"}, "values": {"unscreened_plasma_energy_of_free_electrons_eV": 2.13, "polarisation_of_plasmon_and_onset": "none, as they are those of the mean ε", "lowest_plasmon_eV": 16.82, "interband_onset_eV": null, "reflectance_percent": {"450 nm": 52, "550 nm": 52, "633 nm": 52, "650 nm": 52}, "permittivity_at_633_nm": {"ε1": 7.6, "ε2": 22}, "interband_ε2": {"0.5 eV": 44, "0.75 eV": 28, "1 eV": 25, "1.25 eV": 27, "1.5 eV": 27, "2 eV": 22, "3 eV": 19, "5 eV": 11}, "colour_CIELAB": {"L*": 77, "a*": 0, "b*": 0, "C*": 0}, "sunlight_absorbed_by_an_opaque_piece_percent": 46, "daylight_through_a_10_nm_film_percent": 19, "width_of_hyperbolic_range_eV": 0.0, "absorption_of_a_small_sphere_in_water_um2_per_um3": {"400 to 700 nm": 11, "700 to 1350 nm": 3.6}, "mean_interband_ε2_from_800_to_2500_nm": 29}, "ground_state": {"method": "r²SCAN", "program": "dft", "energy_above_hull_meV_per_atom": 62, "magnetic_order": "antiferromagnetic"}, "notes_on_the_results": {"notes": ["The free electrons' plasma energy is 2.13 eV (2.1 across c and 2.2 along c). The mean ε₁ first rises through zero at 0.30 eV, but with an ε₂ of 55 that is too damped to count as a plasmon. The lowest zero that is sharp, or has little loss, is the plasmon at 16.82 eV.", "The mean ε₂ of the transitions between bands is already over 1 at 0.3 eV, the lowest energy that is looked at, so no onset is given. A clear window, in which it stays under 1 just above the plasmon, is looked for only where the plasmon lies under 5 eV.", "At 633 nm, depending on the polarisation, it reflects 51% across c and 56% along c, a contrast of 5 points.", "The absorption of a small sphere of it in water has no strong, clear peak between 0.5 and 5 eV, but rises to 48 μm² per μm³ by 5 eV. The sphere's plasmon needs ε₁ near −3.5 and a small ε₂.", "From 3.52 eV to 4.43 eV, ε₁ is negative for one polarisation and positive for another, and that is the widest of several such stretches. But to count as hyperbolic it has to be larger in size than ε₂ in both, and no such range is 0.05 eV wide. Within that stretch it comes nearest at 3.64 eV, where ε is 0.70 + 13i across c and −1.0 + 15i along c."]}, "run_times": {"this_property": ["r²SCAN single point with independent-particle optics (8 atoms, 512 k-points, 133 bands, k·p interpolation between the k-points, spin-polarised): 2.8 min on 4 vCPUs (AMD EPYC)."]}}